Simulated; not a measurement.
{"formula": "BiInF4", "space_group": "I4_1/amd", "property": "orbital make-up of the electronic states", "method": {"name": "r²SCAN, with Löwdin's projections of the states", "program": "our DFT code", "known_error": "In our tests on 61 crystals, our DFT code and VASP agreed within 0.05 eV on a centre and 1 point on a share nine times in ten, but another choice of orbitals often changes a share by 10 to 60% of itself, and typically moves a centre by 0.1 eV, or by 0.3 for an early metal's d and 0.7 for a metal's p."}, "notes": ["Our DFT code projects the states on free atoms' orbitals, made orthogonal by Löwdin's method, and our own script averages over energy, so counts and shares are approximate.", "A shell's centre is the mean energy of the middle 80% of its filled states, over all its element's atoms, and its marks are the means around their 10% and 90% points. Its count includes its share of the bonds, so a formally empty shell has one too.", "What a shell has below the lowest energy that is counted, as in the 2s bands of N, O and F, is left out, so its count can be short.", "Energies are from the valence-band top, and states are counted down to −12 eV, or −17 for Bi 6s and In 5s. A shell may have gaps between its marks, so its centre is a mean and needn't be a level. Weight in a distant band can pull a mark far out, and the centre too.", "The shares of the highest filled and the lowest empty state are means over any states that are degenerate with them. Those within 0.3 eV can differ, since a flatter band nearby can outweigh that state.", "The rest of the states lies in shells that aren't named, such as most elements' outer s, or in no orbital, as between the atoms.", "These states are calculated without spin–orbit coupling, which would split Bi 6p and In 5p.", "The remaining notes are on the crystal's structure and ground state.", "Without spin–orbit coupling, the gap in r²SCAN of a compound of Pb, Bi or Po can be far wider than the real one, as it is in PbTe and Bi₂Te₃.", "With spin–orbit coupling a gap in r²SCAN is usually too narrow, so it needn't be nearer the real one than the gap without."], "structure": {"origin_choice": 2, "cell": {"a": 6.113, "c": 11.051}, "sites": [["Bi", "4a", 0, 0.75, 0.125], ["In", "4b", 0, 0.25, 0.375], ["F", "16f", 0.2036, 0, 0]], "relaxed_in": "r²SCAN", "starting_structure": "a calculated one from the Alexandria database"}, "values": {"filled_shells": {"Bi 6s": {"electrons_per_atom": 1.9, "centre_eV": -9.74, "lower_mark_eV": -11.5, "upper_mark_eV": -2.8}, "Bi 6p": {"electrons_per_atom": 1.0, "centre_eV": -6.03, "lower_mark_eV": -6.5, "upper_mark_eV": -4.5}, "In 5s": {"electrons_per_atom": 1.8, "centre_eV": -1.48, "lower_mark_eV": -5.7, "upper_mark_eV": -0.2}, "In 5p": {"electrons_per_atom": 0.5, "centre_eV": -4.85, "lower_mark_eV": -6.2, "upper_mark_eV": -2.2}, "F 2p": {"electrons_per_atom": 5.6, "centre_eV": -4.77, "lower_mark_eV": -6.2, "upper_mark_eV": -3.4}}, "shares_within_0.3_eV_of_the_valence_band_top_percent": {"In 5s": 73, "F 2p": 22, "In 5p": 2, "Bi 6p": 1, "the rest": 2}, "shares_within_0.3_eV_of_the_conduction_band_bottom_percent": {"Bi 6p": 57, "In 5p": 25, "F 2p": 4, "In 5s": 1, "the rest": 12}, "shares_of_the_highest_filled_state_percent": {"In 5s": 80, "F 2p": 18, "the rest": 2}, "shares_of_the_lowest_empty_state_percent": {"Bi 6p": 63, "In 5p": 20, "F 2p": 3, "the rest": 14}}, "ground_state": {"method": "r²SCAN", "program": "our DFT code", "energy_above_hull_meV_per_atom": 205, "magnetic_order": "none"}, "run_times": {"this_property": ["Our DFT code, r²SCAN single point with density of states (12 atoms, 5×5×5 k-mesh, 11×11×11 k-mesh for the density of states): 13 s on 16 vCPUs (AMD EPYC)."]}}